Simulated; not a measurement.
{"formula": "RbPuI4", "space_group": "C2/m", "property": "band gap", "method": {"name": "HSE06, without phonons or spin–orbit coupling", "program": "dft", "known_error": "We have no test on such magnets, and in our tests on four magnetic dioxides of actinides HSE06 missed the measured gap by 0.3 eV on average."}, "notes": ["The least direct gap is taken within one spin.", "HSE06's band edges were sought on its k-mesh, at points where the ground state's bands lie at or near their edges, and where its own levels pointed to a narrower gap. So a place that symmetry doesn't fix is usually taken from those bands, and is only rough.", "Spin–orbit coupling, which is left out, splits a partly filled f shell, and may change this gap markedly.", "Coordinates of k are in the reciprocal axes of the conventional cell.", "The remaining notes are on the crystal's structure and ground state.", "A partly filled 5f shell has several states in r²SCAN, and a calculation can end in one that is up to 0.1 eV per atom above the lowest, with another gap and another ranking of the magnetic orders.", "r²SCAN puts the filled 5f levels of plutonium too high and the empty ones too low, so the real gap may be much wider than r²SCAN's, as it was by 1.5 to 2 eV in our tests of three dioxides.", "r²SCAN+rVV10 can choose the wrong magnetic order, or give one to a crystal that really has none."], "caution": "The crystal's structure or ground state is in some doubt; see the notes after the results.", "structure": {"cell": {"a": 13.581, "b": 4.727, "c": 9.063, "beta": 105.29}, "sites": [["Rb", "2a", 0, 0, 0], ["Pu", "2d", 0, 0.5, 0.5], ["I", "4i", 0.1257, 0, 0.4106], ["I", "4i", 0.3606, 0, 0.175]], "relaxed_in": "r²SCAN+rVV10", "starting_structure": "a calculated one from the Alexandria database"}, "values": {"band_gap_eV": 2.44, "gap_type": "indirect", "valence_top_at": "Γ", "conduction_bottom_at": "near k = (0, 0.48, 0)", "least_direct_gap_eV": 2.8, "least_direct_gap_at": "Γ", "band_gap_with_spin_orbit_eV": null}, "ground_state": {"method": "r²SCAN+rVV10", "program": "dft", "energy_above_hull_meV_per_atom": 59, "band_gap_eV": 0.83, "band_gap_with_spin_orbit_eV": 0.68, "magnetic_order": "ferromagnetic", "kind_of_order_is_decided_in_this_method": false}, "notes_on_the_results": {"notes": ["Both edges belong to the majority spin.", "HSE06 with spin–orbit coupling isn't set up here for magnets. The change that the coupling makes in r²SCAN+rVV10 would leave a gap of 2.29 eV, but what it does to this partly filled shell there needn't hold in HSE06.", "The remaining notes are on the crystal's structure and ground state.", "The ground state's moments on plutonium are the spins alone, without the orbital moments that spin–orbit coupling brings. The real moments on plutonium, and their order, may be quite different, or they may vanish.", "The magnetic order is undecided, since the lowest states are too close to rank with confidence.", "The gap depends on the order: in r²SCAN+rVV10 and on the same k-points, another state, with opposed spins and no net moment, has a gap that is 0.20 eV wider."]}, "run_times": {"this_property": ["HSE06 single point with band energies, 2 runs (6 atoms, 30 k-points, bands at 6 k-points, spin-polarised): 4.8 to 5.7 min each on 16 vCPUs (Intel Xeon).", "PBEsol+U single point, 3 runs (6 atoms, 9 k-points, spin-polarised): 8 to 33 s each on 4 vCPUs (Intel Xeon), summing to 61 s.", "PBEsol+U search for the lowest filling of the orbitals (6 atoms, 9 k-points, spin-polarised, light settings): 36 s on 4 vCPUs (Intel Xeon).", "Together these used 2.9 vCPU-hours."]}}